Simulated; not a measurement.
{"material": "amorphous SiO₂/largely crystalline HfO₂ with an oxide layer of 75% Eu and 25% Pr", "family": "dipole layers between amorphous silica and largely crystalline hafnia", "design": {"dopant": "Eu", "codopant": "Pr", "share": 25}, "added_cations_1e14_per_cm2": {"Eu": 5.44, "Pr": 1.81}, "method": "Learned potentials made this structure. NEP89 quenched the two films, and PET-MAD relaxed them, and then, with every mass set to 25 u, melted the middle of the stack at 5000 K, held it at 3200 K for 4.5 ps, cooled it to 1400 K in 9 ps and then to 100 K, and relaxed it. r²SCAN in VASP at 420 eV (PAW, Γ point, dipole correction) then relaxed it for up to 12 steps, towards 0.12 eV/Å. Atoms tagged 0 stayed where the potentials put them, and those tagged 2 moved as one body. A threshold shift is the vacuum step of a blank, which is the same stack with a layer of HfO₂, less this stack's. The learned potential is poor for open 4f shells, so it melted Y in place of Eu, and only the DFT relaxation tells the two apart. There Eu is trivalent, with its 4f electrons held in the core, so their levels are left out of the gap. The learned potential is poor for open 4f shells, so it melted La in place of Pr, and only the DFT relaxation tells the two apart. There Pr is trivalent, with its 4f electrons held in the core, so their levels are left out of the gap. Our DFT code has no PAW file of Eu, Gd or Yb with 4f in the core, so VASP calculated these cells. The undoped ones are our DFT code's.", "check_against_measurements": "This method missed its check: for six elements, differences between mean shifts were 0.32 V off, where 0.25 was allowed and predicting no change gives 0.44. That supports a large change's direction, and not its size. The other quantities are unchecked. No measured shift was compared for Eu. No measured shift was compared for Pr.", "limits": "There is no silicon channel, gate metal or fixed charge, and the layer was put at the interface by hand. The potentials have no explicit long-range electrostatics. PET-MAD's energies favour large dipoles more than r²SCAN's do, so it probably exaggerates differences between layers. The slab's free faces can set its gap. The melt's height is fixed by an assumed volume for each oxide, which the added thickness mostly repeats.", "note": "This is one small glass. Its step scatters from glass to glass by 0.6 to 1.2 V, depending on the layer, so only the mean of many is a prediction. A state's shares are of its weight inside VASP's PAW spheres, and another division would give other shares.", "caution": "Some of these results are doubtful; see the notes after them.", "zero_of_the_shifts": "The blank only adds HfO₂ to HfO₂, which should shift nothing, yet its vacuum step lies 0.26 ± 0.05 V from that of the stack with no layer, for an unknown cause. So the zero of these shifts is unsure by about that much, and those from the blank were mostly more negative than the measured ones.", "threshold_shift_of_all_cells_V": {"mean": -0.383, "standard_error": 0.066, "cells": 128, "mean_from_the_stack_with_no_layer": -0.118}, "r2SCAN": {"vacuum_step_hafnia_less_silica_eV": -1.666, "slab_gap_eV": 3.932, "highest_filled_state_shares": {"O": 0.91, "Si": 0.0, "Hf": 0.06, "Pr": 0.0, "Eu": 0.03}, "lowest_empty_state_shares": {"O": 0.14, "Si": 0.0, "Hf": 0.86, "Pr": 0.0, "Eu": 0.0}, "threshold_shift_V": -0.278, "largest_force_left_eV_per_angstrom": 0.291, "dopants": {"Eu": {"effective_coordination_number": 5.05, "oxygen_bond_angstrom": 2.308, "share_of_its_oxygens_on_Si": 0.58, "share_of_its_oxygens_on_Hf": 0.54}, "Pr": {"effective_coordination_number": 6.02, "oxygen_bond_angstrom": 2.453, "share_of_its_oxygens_on_Si": 0.5, "share_of_its_oxygens_on_Hf": 0.57}}, "Si_O_Si_bridges": 40, "oxygens_on_one_Si": 16, "O_O_bonds": 0}, "structure_from_the_learned_potentials": {"cell_angstrom": [10.5, 10.5, 30.0], "elements": "O O O O O Si Si O Si Si Si Si O O O O O O Si O O O Si O Si Si O Si Si O O O O O O Si O O O O Si O O O O Si Si Si O O O Si Si Si O O O O O O O Si O O O Si O O Si Si O O Hf Hf O Hf Hf O Hf O O O O O Hf O O O O Hf O O Hf Hf Hf Hf Hf O Hf O O Hf Hf O O O O O O O O Hf O O Hf O Hf O O O O O Hf O O Hf O O O O O Hf O O O O Hf O Hf O O O Hf O O Pr Eu Eu O Eu Eu O Pr Eu O O O O O O O O Eu O", "tags": "11100010101011010011110001001100010111001110101101010011110111000111000021212112221112111112212111112221211122222222222121111112212221112112122211111111111111111111", "positions_angstrom": [[9.36, 9.627, 10.76], [1.76, 10.091, 14.602], [10.407, 3.228, 15.198], [3.056, 2.138, 5.585], [9.836, 2.84, 7.878], [6.588, 8.017, 8.834], [8.037, 6.799, 10.964], [6.633, 6.939, 7.63], [2.776, 8.24, 9.615], [5.746, 5.693, 7.142], [3.643, 5.177, 13.294], [9.728, 3.36, 6.323], [8.325, 2.686, 13.638], [4.772, 1.702, 12.44], [7.892, 8.933, 8.68], [1.043, 1.481, 12.688], [4.562, 0.267, 6.752], [6.863, 2.815, 7.818], [8.914, 9.298, 12.27], [2.647, 2.776, 11.018], [7.464, 0.757, 10.168], [6.628, 7.225, 10.276], [1.737, 2.535, 6.418], [1.404, 1.349, 7.495], [3.181, 6.99, 6.998], [0.228, 6.703, 9.98], [0.522, 5.616, 8.827], [4.098, 9.515, 7.619], [9.021, 3.791, 14.59], [1.616, 5.493, 17.021], [2.936, 9.624, 8.77], [5.341, 8.984, 8.508], [10.031, 4.957, 6.448], [10.434, 3.524, 11.557], [1.696, 6.51, 6.596], [1.083, 2.343, 11.354], [3.668, 8.324, 10.958], [1.998, 8.066, 12.886], [3.284, 7.019, 8.632], [5.412, 4.876, 8.504], [4.2, 2.872, 11.457], [0.566, 1.634, 9.984], [4.158, 6.721, 13.048], [1.871, 3.975, 7.187], [4.45, 4.308, 12.181], [6.883, 3.196, 6.223], [1.109, 8.76, 14.01], [3.487, 9.099, 17.175], [3.531, 8.483, 6.496], [2.09, 4.816, 13.378], [0.426, 2.668, 5.463], [3.578, 8.182, 12.567], [5.512, 3.273, 8.618], [0.095, 1.511, 8.45], [9.169, 7.078, 9.839], [8.271, 7.758, 12.301], [1.212, 7.971, 9.907], [8.037, 10.459, 12.94], [6.562, 4.777, 6.093], [8.118, 4.326, 15.823], [8.314, 5.25, 11.418], [8.488, 10.224, 9.485], [9.449, 0.382, 8.352], [4.343, 6.039, 6.418], [8.344, 2.953, 5.615], [9.838, 4.923, 12.032], [5.319, 2.856, 10.202], [4.384, 9.197, 13.519], [0.892, 5.282, 7.288], [4.426, 1.811, 6.376], [4.299, 2.592, 7.799], [5.72, 2.302, 5.528], [7.41, 1.729, 24.107], [1.694, 1.184, 17.763], [2.157, 0.585, 24.527], [0.629, 2.542, 20.527], [3.909, 1.736, 24.107], [5.618, 1.605, 20.438], [0.216, 8.038, 20.354], [2.154, 5.839, 24.535], [0.406, 2.989, 22.528], [9.157, 8.279, 24.476], [4.527, 9.997, 16.32], [5.372, 2.445, 15.308], [0.918, 7.496, 17.12], [5.661, 0.585, 24.53], [5.642, 9.396, 20.839], [0.869, 6.488, 19.198], [10.386, 8.744, 18.5], [7.478, 8.199, 20.369], [2.243, 1.574, 21.059], [0.404, 5.514, 22.72], [3.904, 6.989, 24.104], [2.224, 4.979, 18.93], [9.157, 9.647, 22.998], [5.979, 4.337, 15.587], [7.286, 2.864, 20.375], [7.83, 1.415, 19.058], [9.229, 10.478, 18.562], [9.234, 3.616, 20.69], [9.154, 5.837, 24.537], [0.406, 1.732, 24.108], [5.658, 9.65, 23.002], [7.152, 8.392, 15.398], [5.656, 5.841, 24.534], [4.28, 8.951, 18.603], [2.144, 8.769, 20.729], [10.145, 0.652, 16.93], [7.409, 0.264, 22.709], [5.656, 3.027, 24.482], [9.157, 3.024, 24.49], [2.156, 9.653, 22.998], [2.153, 8.28, 24.47], [0.406, 8.24, 22.518], [7.407, 6.986, 24.107], [0.406, 0.267, 22.712], [9.156, 4.396, 23.015], [7.416, 2.987, 22.528], [5.653, 8.281, 24.476], [1.047, 3.234, 18.592], [3.907, 8.241, 22.518], [2.06, 4.178, 20.837], [3.846, 2.517, 20.401], [0.511, 7.767, 15.151], [3.599, 6.348, 19.502], [5.426, 5.273, 19.091], [1.992, 9.672, 17.444], [7.411, 8.236, 22.52], [3.906, 5.513, 22.721], [5.597, 5.541, 17.125], [3.91, 0.267, 22.714], [5.656, 4.401, 23.012], [2.158, 3.026, 24.482], [5.95, 6.917, 20.127], [9.187, 9.442, 20.829], [5.592, 4.124, 20.891], [0.405, 6.988, 24.104], [2.317, 1.94, 15.996], [4.035, 8.086, 20.403], [9.155, 0.58, 24.528], [8.946, 6.837, 20.178], [7.408, 5.513, 22.721], [2.154, 4.4, 23.011], [3.908, 2.989, 22.525], [9.536, 5.087, 13.648], [10.241, 0.954, 14.517], [7.025, 1.634, 12.058], [8.497, 6.931, 14.972], [3.156, 7.678, 16.493], [5.26, 7.62, 15.107], [5.702, 0.201, 18.791], [3.5, 1.228, 18.718], [9.285, 5.063, 18.436], [1.94, 4.072, 15.408], [6.547, 5.911, 14.468], [0.276, 0.892, 19.45], [7.471, 9.29, 18.69], [0.329, 6.075, 11.478], [7.197, 4.224, 18.896], [3.932, 3.864, 18.801], [4.088, 4.871, 14.848], [10.188, 9.198, 13.279], [3.96, 0.846, 14.651], [9.569, 6.67, 16.932]]}, "structure_after_r2SCAN": {"cell_angstrom": [10.5, 10.5, 30.0], "elements": "O O O O O Si Si O Si Si Si Si O O O O O O Si O O O Si O Si Si O Si Si O O O O O O Si O O O O Si O O O O Si Si Si O O O Si Si Si O O O O O O O Si O O O Si O O Si Si O O Hf Hf O Hf Hf O Hf O O O O O Hf O O O O Hf O O Hf Hf Hf Hf Hf O Hf O O Hf Hf O O O O O O O O Hf O O Hf O Hf O O O O O Hf O O Hf O O O O O Hf O O O O Hf O Hf O O O Hf O O Pr Eu Eu O Eu Eu O Pr Eu O O O O O O O O Eu O", "tags": "11100010101011010011110001001100010111001110101101010011110111000111000021212112221112111112212111112221211122222222222121111112212221112112122211111111111111111111", "positions_angstrom": [[9.392, 9.576, 10.727], [1.797, 9.927, 14.435], [10.418, 3.018, 15.204], [3.056, 2.138, 5.585], [9.836, 2.84, 7.878], [6.588, 8.017, 8.834], [8.013, 6.74, 10.945], [6.633, 6.939, 7.63], [2.758, 8.239, 9.594], [5.746, 5.693, 7.142], [3.772, 5.039, 13.136], [9.728, 3.36, 6.323], [8.413, 2.564, 13.564], [4.637, 1.444, 12.254], [7.892, 8.933, 8.68], [1.216, 1.579, 12.686], [4.562, 0.267, 6.752], [6.863, 2.815, 7.818], [8.961, 9.207, 12.225], [2.674, 2.812, 10.852], [7.481, 0.705, 10.209], [6.613, 7.203, 10.265], [1.737, 2.535, 6.418], [1.404, 1.349, 7.495], [3.181, 6.99, 6.998], [0.213, 6.692, 9.978], [0.522, 5.616, 8.827], [4.098, 9.515, 7.619], [9.082, 3.634, 14.56], [1.763, 5.188, 16.863], [2.936, 9.624, 8.77], [5.341, 8.984, 8.508], [10.031, 4.957, 6.448], [10.468, 3.508, 11.446], [1.696, 6.51, 6.596], [1.146, 2.36, 11.297], [3.676, 8.334, 10.908], [2.094, 7.804, 12.88], [3.284, 7.019, 8.632], [5.412, 4.876, 8.504], [4.205, 2.721, 11.35], [0.577, 1.578, 9.986], [4.304, 6.553, 12.796], [1.871, 3.975, 7.187], [4.633, 4.066, 12.166], [6.883, 3.196, 6.223], [1.16, 8.562, 13.926], [3.448, 8.829, 17.009], [3.531, 8.483, 6.496], [2.225, 4.664, 13.143], [0.426, 2.668, 5.463], [3.648, 8.018, 12.48], [5.512, 3.273, 8.618], [0.095, 1.511, 8.45], [9.147, 7.037, 9.826], [8.243, 7.712, 12.274], [1.199, 7.96, 9.906], [8.174, 10.385, 12.975], [6.562, 4.777, 6.093], [8.136, 4.097, 15.788], [8.31, 5.203, 11.426], [8.504, 10.208, 9.48], [9.449, 0.382, 8.352], [4.343, 6.039, 6.418], [8.344, 2.953, 5.615], [9.846, 4.863, 11.992], [5.363, 2.76, 10.154], [4.456, 9.008, 13.449], [0.892, 5.282, 7.288], [4.426, 1.811, 6.376], [4.299, 2.592, 7.799], [5.72, 2.302, 5.528], [7.41, 1.164, 23.887], [1.645, 0.876, 17.549], [2.157, 0.021, 24.306], [0.619, 2.115, 20.31], [3.909, 1.171, 23.886], [5.611, 1.163, 20.144], [0.218, 7.576, 20.167], [2.154, 5.274, 24.314], [0.406, 2.424, 22.308], [9.157, 7.714, 24.255], [4.536, 9.756, 16.238], [5.426, 2.287, 14.952], [0.967, 7.127, 16.978], [5.662, 0.02, 24.309], [5.666, 8.906, 20.642], [0.873, 6.029, 19.055], [10.453, 8.349, 18.339], [7.479, 7.746, 20.16], [2.223, 1.114, 20.783], [0.404, 4.949, 22.499], [3.905, 6.424, 23.884], [2.241, 4.566, 18.75], [9.158, 9.082, 22.777], [6.051, 4.14, 15.387], [7.284, 2.394, 20.15], [7.878, 0.976, 18.831], [9.248, 10.045, 18.303], [9.227, 3.153, 20.51], [9.155, 5.272, 24.317], [0.406, 1.167, 23.887], [5.658, 9.085, 22.781], [7.151, 8.224, 15.452], [5.657, 5.276, 24.313], [4.197, 8.569, 18.439], [2.146, 8.301, 20.555], [10.114, 0.259, 16.668], [7.409, -0.301, 22.489], [5.656, 2.462, 24.261], [9.158, 2.459, 24.269], [2.156, 9.088, 22.778], [2.154, 7.715, 24.25], [0.406, 7.675, 22.297], [7.408, 6.421, 23.886], [0.406, -0.298, 22.491], [9.156, 3.831, 22.794], [7.416, 2.422, 22.308], [5.653, 7.717, 24.256], [0.95, 2.909, 18.383], [3.908, 7.676, 22.298], [2.08, 3.685, 20.626], [3.832, 2.06, 20.161], [0.544, 7.595, 15.066], [3.609, 5.907, 19.34], [5.439, 4.824, 18.912], [1.952, 9.384, 17.226], [7.412, 7.671, 22.299], [3.906, 4.948, 22.501], [5.635, 5.238, 16.976], [3.91, -0.298, 22.493], [5.657, 3.836, 22.791], [2.159, 2.462, 24.261], [5.956, 6.48, 19.894], [9.189, 8.942, 20.649], [5.59, 3.639, 20.685], [0.405, 6.423, 23.883], [2.286, 1.675, 15.825], [4.052, 7.638, 20.203], [9.156, 0.016, 24.307], [8.939, 6.385, 19.904], [7.409, 4.948, 22.5], [2.154, 3.835, 22.79], [3.909, 2.424, 22.304], [9.629, 4.92, 13.626], [10.278, 0.803, 14.352], [6.968, 1.548, 12.127], [8.586, 6.837, 14.877], [3.158, 7.42, 16.279], [5.272, 7.35, 15.038], [5.747, -0.23, 18.453], [3.428, 0.891, 18.456], [9.3, 4.617, 18.246], [2.02, 3.817, 15.18], [6.679, 5.704, 14.309], [0.237, 0.516, 19.184], [7.529, 8.834, 18.486], [0.298, 6.069, 11.481], [7.197, 3.769, 18.703], [3.933, 3.456, 18.587], [4.191, 4.835, 14.711], [10.268, 9.021, 13.168], [3.905, 0.614, 14.451], [9.69, 6.284, 16.758]]}, "notes_on_the_results": {"known_limit": "Where our DFT code holds a lanthanide's 4f shell in the core, it uses pslibrary's PAW files with an added f projector. That projector was set by agreement with VASP, so a repeat in VASP isn't wholly independent. "}, "run_times": ["melt and quench of 2 cells with the learned potential PET-MAD, 64 runs (164 atoms): 2,054 to 5,279 s each on 4 vCPUs (AMD EPYC, Intel Xeon).", "r²SCAN relaxation in VASP, 128 runs (164 atoms): 1,186 to 5,922 s each on 16 vCPUs (AMD EPYC, Intel Xeon).", "HSE06 single point in VASP, 4 runs (164 atoms): 1,214 to 2,394 s each on 16 vCPUs (AMD EPYC)."]}